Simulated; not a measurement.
{"formula": "TiPd5Cu4", "space_group": "P4/mmm", "property": "plasma frequency and Fermi velocity", "method": {"name": "r²SCAN", "program": "The DFT code and BoltzTraP2 26.3.1", "known_error": "In our tests on 28 metals, its plasma frequencies missed the measured ones by 13% in the median and were mostly too high, most of all in the magnets Fe and FeSn, at 1.7 and 2.6 times the measured."}, "notes": ["BoltzTraP2 interpolated the bands from 952 irreducible k-points. The sums over the Fermi surface are at 300 K, without spin–orbit coupling. The plasma frequency is Drude's, unscreened. All electrons are taken to have one mean free path λ, which isn't calculated. Correlations that make electrons heavier are left out."], "values": {"plasma_frequency_eV": 3.53, "rms_fermi_velocity_1e5_m_per_s": 4.09, "resistivity_times_mean_free_path_1e-16_ohm_m2": 17.2, "lowest_plasma_frequency_eV": 3.45, "highest_plasma_frequency_eV": 3.57, "resistivity_times_mean_free_path_along_best_axis_1e-16_ohm_m2": 15.8, "resistivity_times_mean_free_path_along_worst_axis_1e-16_ohm_m2": 20.7}, "structure": {"cell": {"a": 3.116, "c": 14.103}, "sites": [["Ti", "1a", 0, 0, 0], ["Pd", "1d", 0.5, 0.5, 0.5], ["Pd", "2h", 0.5, 0.5, 0.1021], ["Pd", "2h", 0.5, 0.5, 0.3011], ["Cu", "2g", 0, 0, 0.2056], ["Cu", "2g", 0, 0, 0.4017]], "relaxed_in": "r²SCAN", "starting_structure": "a calculated one from the Alexandria database"}, "ground_state": {"method": "r²SCAN", "program": "dft", "energy_above_hull_meV_per_atom": 65, "magnetic_order": "none"}, "notes_on_the_results": {"notes": ["The plasma frequency is 3.57 eV in the ab plane and 3.45 along c, with a root mean square of 3.53. On their own k-mesh, these sums have 0.39 states per eV and atom at the Fermi level.", "The resistivity times λ is 15.8 × 10⁻¹⁶ Ω m² in the ab plane and 20.7 along c, with a harmonic mean of 17.2."]}, "run_times": {"this_property": ["r²SCAN single point with band energies (10 atoms, 324 k-points, bands at 70 k-points): 20 s on 4 vCPUs (Intel Xeon).", "r²SCAN single point with band energies, 7 runs (10 atoms, 324 k-points): from 12 s (bands at 156 k-points) to 22 s (bands at 320 k-points) on 16 vCPUs, summing to 2.0 min.", "BoltzTraP2, band interpolation and Boltzmann transport, 4 runs (10 atoms): from 4 s (7 bands, 70 irreducible k-points) to 8 s (8 bands, 952 irreducible k-points) on 4 vCPUs (AMD EPYC), summing to 21 s.", "Together these used 35 vCPU-minutes."]}}